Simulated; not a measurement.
{"formula": "LaMgAuP2", "space_group": "P3m1", "property": "Seebeck coefficient against doping and temperature", "of": {"carriers": "holes"}, "method": {"name": "Boltzmann equation at a constant relaxation time, on HSE06's bands with spin–orbit coupling, as our own script fitted them to its levels and r²SCAN's", "program": "The DFT code and BoltzTraP2 26.3.1", "known_error": "In our tests on 16 doped crystals with gaps under 1 eV in r²SCAN, it missed 66 measured coefficients by 20 μV/K in the median, and nine in ten by under 70."}, "notes": ["BoltzTraP2 interpolated the bands from 230 k-points that symmetry leaves distinct, and misses further points near the edges by about 4 meV.", "Each mass is that of one parabolic band with as many holes and the same conductivity or Seebeck coefficient. Those are of the holes alone, and count the undoped crystal's own among them.", "The values without an axis are for grains of all orientations side by side.", "While one sign of carrier conducts, the coefficient depends on how the relaxation time changes with energy, and not on its length. The second set of values has scattering in proportion to the density of states, which in doped crystals missed measurements by more, nearly always falling short, and sometimes had the wrong sign.", "The highest power factor is sought among the dopings of 10¹⁷ to 10²¹ per cm³ that give the coefficient the carriers' own sign, and leave the Fermi level within 0.5 eV of the gap.", "Doping only moves the Fermi level in the static crystal's bands, which is crude at 10²¹ per cm³. Phonon drag and polarons are left out, and whether the crystal can be so doped or so heated isn't calculated."], "caution": "Some of these results are doubtful; see the notes after them.", "structure": {"cell": {"a": 4.243, "c": 6.985}, "sites": [["La", "1a", 0, 0, 0], ["Mg", "1b", "1/3", "2/3", 0.4005], ["Au", "1c", "2/3", "1/3", 0.664], ["P", "1b", "1/3", "2/3", 0.7658], ["P", "1c", "2/3", "1/3", 0.2674]], "relaxed_in": "r²SCAN", "starting_structure": "a calculated one, made by putting other elements into a structure from the Materials Project or the Crystallography Open Database and relaxing it with the learned potential PET-OMat"}, "values": {"net_doping_per_cm3": [1e+18, 1e+19, 1e+20, 1e+21], "seebeck_coefficient_microvolt_per_K": {"300 K": [426, 240, 90, 23], "600 K": [530, 336, 155, 48], "900 K": [336, 386, 203, 73]}, "seebeck_coefficient_with_scattering_by_density_of_states_microvolt_per_K": {"300 K": [353, 171, 56, 1], "600 K": [460, 267, 101, 6], "900 K": [425, 320, 139, 15]}, "seebeck_coefficient_by_axis_microvolt_per_K": {"a": {"300 K": [429, 242, 91, 23], "600 K": [532, 337, 155, 49], "900 K": [373, 387, 203, 75]}, "c": {"300 K": [416, 232, 90, 23], "600 K": [526, 333, 157, 45], "900 K": [217, 383, 205, 67]}}, "conductivity_over_relaxation_time_1e18_per_ohm_m_s": {"300 K": [0.061, 0.61, 6.8, 49], "600 K": [0.064, 0.64, 6.5, 48], "900 K": [0.1, 0.63, 6.1, 46]}, "conductivity_over_relaxation_time_by_axis_1e18_per_ohm_m_s": {"a": {"300 K": [0.07, 0.71, 8.0, 57], "600 K": [0.075, 0.75, 7.6, 56], "900 K": [0.12, 0.74, 7.2, 54]}, "c": {"300 K": [0.042, 0.41, 4.2, 33], "600 K": [0.042, 0.41, 4.1, 32], "900 K": [0.074, 0.4, 3.9, 30]}}, "undoped_seebeck_coefficient_microvolt_per_K": {"600 K": 26, "900 K": 36}, "undoped_seebeck_coefficient_with_scattering_by_density_of_states_microvolt_per_K": {"600 K": 474, "900 K": 332}, "undoped_seebeck_coefficient_by_axis_microvolt_per_K": {"a": {"600 K": 146, "900 K": 104}, "c": {"600 K": -249, "900 K": -134}}, "undoped_conductivity_over_relaxation_time_1e18_per_ohm_m_s": {"600 K": 0.003, "900 K": 0.077}, "undoped_conductivity_over_relaxation_time_by_axis_1e18_per_ohm_m_s": {"a": {"600 K": 0.0032, "900 K": 0.082}, "c": {"600 K": 0.0028, "900 K": 0.066}}, "undoped_carriers_of_each_sign_per_cm3": {"600 K": 2.6e+16, "900 K": 7e+17}, "fermi_level_below_the_valence_band_top_eV": {"300 K": [-0.06, 0.01, 0.13, 0.46], "600 K": [-0.18, -0.05, 0.11, 0.45], "900 K": [-0.3, -0.14, 0.07, 0.43]}, "conductivity_mass_in_electron_masses": {"300 K": [0.46, 0.46, 0.42, 0.57], "600 K": [0.44, 0.44, 0.44, 0.59], "900 K": [0.45, 0.45, 0.46, 0.61]}, "seebeck_mass_in_electron_masses": {"300 K": [0.59, 0.63, 0.69, 0.77], "600 K": [0.67, 0.68, 0.69, 0.81], "900 K": [0.7, 0.7, 0.71, 0.84]}, "highest_power_factor_over_relaxation_time_1e10_W_per_m_K2_s": {"300 K": 5.8, "600 K": 16, "900 K": 28}, "doping_at_that_power_factor_per_cm3": {"300 K": 7e+19, "600 K": 1e+20, "900 K": 3e+20}, "seebeck_coefficient_at_that_power_factor_microvolt_per_K": {"300 K": 115, "600 K": 134, "900 K": 134}, "gap_of_these_bands_eV": 0.81}, "ground_state": {"method": "r²SCAN", "program": "dft", "energy_above_hull_meV_per_atom": 0, "magnetic_order": "none"}, "notes_on_the_results": {"notes": ["The bands are r²SCAN's, corrected by a fit to HSE06's own levels at 58 k-points. Near the edges the fit misses a point that is left out of it by about 4 meV, on average.", "The bands have a gap of 0.81 eV, against a gap of 0.57 eV in r²SCAN with spin–orbit coupling. HSE06 places f bands only roughly, so these results would be unreliable if the narrow f bands of La lay near a band edge, which this calculation doesn't tell.", "Within 0.3 eV of their top, the valence bands have maxima at Γ (one valley) and at Γ (one valley, 0.07 eV lower).", "The undoped crystal's own electrons and holes change the coefficient by 10 μV/K or more up to 10¹⁸ per cm³ at 900 K, and the second set's often at heavier doping and lower temperature too. Those values hang on the gap, and on giving electrons and holes the same relaxation time.", "The undoped values hang on the gap, and the coefficient above all on the assumption that electrons and holes have the same relaxation time. At 600 K they hold only for a perfect crystal, since a real one's defects can outnumber so few carriers. At 300 K the gap is too wide for the sums to give them.", "The remaining notes are on the crystal's structure and ground state.", "At its size, the gap in r²SCAN is typically 20 to 40% too narrow, by our tests, and can be under half the real one."]}, "run_times": {"this_property": ["r²SCAN+SOC single point with band energies, 3 runs (5 atoms, 240 k-points): from 9 s (bands at 56 k-points) to 18 s (bands at 142 k-points) on 16 vCPUs (AMD EPYC), summing to 40 s.", "r²SCAN+SOC single point with band energies (5 atoms, 240 k-points, bands at 12 k-points): 11 s on 4 vCPUs (AMD EPYC).", "Gaussian-process model of a hybrid's correction to the bands, 3 runs: 1 to 2 s each on 4 vCPUs (AMD EPYC), summing to 5 s.", "HSE06+SOC single point with band energies, 2 runs (5 atoms, 75 k-points, light settings): 86 s (bands at 20 k-points) and 1.7 min (bands at 26 k-points) on 16 vCPUs (AMD EPYC).", "BoltzTraP2, band interpolation and Boltzmann transport (5 atoms, 10 bands, 230 irreducible k-points): 9 s on 4 vCPUs (AMD EPYC).", "BoltzTraP2, band interpolation and search for valleys (5 atoms, 10 bands, 230 irreducible k-points): 6 s on 4 vCPUs (AMD EPYC).", "Together these used 62 vCPU-minutes."]}}